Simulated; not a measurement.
{"formula": "Ti10BSb6", "space_group": "P-31m", "property": "relaxed structure and formation energy", "method": {"name": "r²SCAN", "program": "dft", "known_error": "On compounds other than oxides and halides in our tests, it missed measured formation enthalpies by 0.06 eV per atom and volumes by 1.6% on average. Its competing phases and elements may have used any of our builds. Put on one zero, their energies agreed within 0.13 meV per atom in nine of ten, but about one magnetic run in fifty ended in another state."}, "notes": ["A learned potential took the relaxation's first steps, and DFT finished it. No distortion of lower symmetry was looked for, except any that an order of spins or orbitals brings, so the crystal may be unstable against one.", "The values with spin–orbit coupling rest on a further run, with no atom moved. All the others leave it out.", "The hull is built from a list of measured and predicted phases of these elements, in the same method. Most of those were relaxed by a learned potential and then loosely by DFT, which in a few left the potential's cell as it was.", "In our tests the cohesive energies of 22 transition metals missed by 0.4 eV per atom on average, and a compound carries its elements' errors in proportion.", "The states at the Fermi level are averaged over about 0.1 eV.", "A label such as Ti1 counts that element's sites, in the structure's order.", "The formation energy is relative to ω-Ti (lower in r²SCAN than its usual form), α-rhombohedral B and rhombohedral Sb.", "Our list of phases has no other structure of this formula, so none was compared."], "values": {"formation_energy_eV_per_atom": -0.631, "energy_above_hull_meV_per_atom": 0, "cohesive_energy_eV_per_atom": 4.65, "band_gap_eV": 0.0, "states_at_fermi_level_per_eV_per_atom": 0.67, "unenhanced_sommerfeld_coefficient_mJ_per_K2_per_mol_of_atoms": 1.58, "density_g_per_cm3": 6.73, "volume_Å3_per_atom": 17.71, "magnetic_order": "none", "formation_energy_with_spin_orbit_eV_per_atom": -0.629, "band_gap_with_spin_orbit_eV": 0.0, "states_at_fermi_level_with_spin_orbit_per_eV_per_atom": 0.67, "dimensions_of_bonding": 3, "is_polar": false, "nearest_neighbours_Å": {"Ti–B": 2.28, "Ti–Ti": 2.72, "Ti–Sb": 2.74}, "neighbours": {"Ti1": "8 Ti (2 at 2.72 and 6 at 3.40 Å) and 6 Sb at 2.82 Å", "Ti2": "8 Ti (2 at 2.72 and 6 at 3.44 Å) and 6 Sb at 2.80 Å", "Ti3": "1 B at 2.28 Å, 5 Sb (2 at 2.74, 2 at 2.98 and 1 at 3.03 Å) and 10 Ti at 3.22 to 3.44 Å", "B": "6 Ti at 2.28 Å [BTi₆ octahedron]", "Sb": "9 Ti at 2.74 to 3.03 Å and 2 Sb at 3.17 and 3.24 Å"}, "lowest_mixture_of_other_formulas": [{"formula": "Ti5BSb3", "space_group": "P6_3/mcm", "share_of_atoms": 0.529, "formation_energy_eV_per_atom": -0.669, "structure_is_from": "Alexandria"}, {"formula": "Ti5Sb3", "space_group": "Pnma", "share_of_atoms": 0.471, "formation_energy_eV_per_atom": -0.562, "structure_is_from": "the Materials Project"}], "energy_above_that_mixture_meV_per_atom": -12}, "structure": {"cell": {"a": 7.998, "c": 5.435}, "sites": [["Ti", "2c", "1/3", "2/3", 0], ["Ti", "2d", "1/3", "2/3", 0.5], ["Ti", "6k", 0.2336, 0, 0.2409], ["B", "1a", 0, 0, 0], ["Sb", "6k", 0.3935, 0, 0.746]], "relaxed_in": "r²SCAN", "before_relaxation": {"source": "a calculated one from the Alexandria database", "space_group": "P-31m", "cell": {"a": 8.028, "c": 5.464}, "sites": [["Ti", "2c", "1/3", "2/3", 0], ["Ti", "2d", "1/3", "2/3", 0.5], ["Ti", "6k", 0.2333, 0, 0.2393], ["B", "1a", 0, 0, 0], ["Sb", "6k", 0.3936, 0, 0.7461]]}}, "notes_on_the_results": {"notes": ["The relaxed crystal is itself among the listed phases, one from Alexandria.", "No lower state came from starting with parallel or opposed spins. The first, coarse run had moments, which died in the relaxation."]}, "run_times": {"relaxation_and_ground_state": ["The learned potential PET-MAD, first guess at the structure, which DFT may not use (17 atoms): 15 s on 4 vCPUs (AMD EPYC).", "r²SCAN single point, 4 runs (17 atoms): from 14 s (175 k-points, light settings) to 26 s (45 k-points, spin-polarised) on 4 vCPUs (AMD EPYC), summing to 77 s.", "r²SCAN single point, 8 runs: from 9 s (17 atoms, 175 k-points, spin-polarised, light settings) to 61 s (34 atoms, 96 k-points, spin-polarised, light settings) on 16 vCPUs (AMD EPYC), summing to 3.2 min.", "r²SCAN relaxation, 2 runs (17 atoms, 175 k-points, spin-polarised): 53 s (7 steps) and 70 s (6 steps) on 16 vCPUs (AMD EPYC).", "r²SCAN single point with band energies (17 atoms, 175 k-points, bands at 95 k-points): 17 s on 16 vCPUs (AMD EPYC).", "r²SCAN single point with density of states (17 atoms, 81 k-points, 648-point k-mesh for the density of states): 14 s on 16 vCPUs (AMD EPYC).", "r²SCAN+SOC single point with density of states (17 atoms, 81 k-points, 648-point k-mesh for the density of states): 47 s on 16 vCPUs (AMD EPYC).", "Together these used 1.9 vCPU-hours."]}}